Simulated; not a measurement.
{"material": "amorphous SiO₂/largely crystalline HfO₂ with an oxide layer of 75% Dy and 25% Al", "family": "dipole layers between amorphous silica and largely crystalline hafnia", "design": {"dopant": "Dy", "codopant": "Al", "share": 25}, "added_cations_1e14_per_cm2": {"Al": 1.81, "Dy": 5.44}, "method": "Learned potentials made this structure. NEP89 quenched the two films, and PET-MAD relaxed them, and then, with every mass set to 25 u, melted the middle of the stack at 5000 K, held it at 3200 K for 4.5 ps, cooled it to 1400 K in 9 ps and then to 100 K, and relaxed it. r²SCAN in our DFT code at 500 eV (PAW, Γ point, dipole correction) then relaxed it for up to 12 steps, towards 0.12 eV/Å. Atoms tagged 0 stayed where the potentials put them, and those tagged 2 moved as one body. The undoped stacks' and crystalline oxides' values were calculated beforehand in our DFT code, with the same PAW files. A threshold shift is the vacuum step of a blank, which is the same stack with a layer of HfO₂, less this stack's. The learned potential is poor for open 4f shells, so it melted Y in place of Dy, and only the DFT relaxation tells the two apart. There Dy is trivalent, with its 4f electrons held in the core, so their levels are left out of the gap.", "check_against_measurements": "This method missed its check: for six elements, differences between mean shifts were 0.32 V off, where 0.25 was allowed and predicting no change gives 0.44. That supports a large change's direction, and not its size. The other quantities are unchecked. Measured with Al alone, in other stacks: +40 mV for each 10¹⁴/cm² (Suarez-Segovia et al., IEEE Electron Device Letters), and +0.12 V for 0.56 nm of its oxide (Zheng et al., IEEE Transactions on Electron Devices, 2022). Measured with Dy alone, in other stacks: about −0.25 V from a 1 nm cap, of which an unknown share reached the interface (Van Elshocht et al., Journal of Vacuum Science and Technology B 27, 209, 2009).", "limits": "There is no silicon channel, gate metal or fixed charge, and the layer was put at the interface by hand. The potentials have no explicit long-range electrostatics. PET-MAD's energies favour large dipoles more than r²SCAN's do, so it probably exaggerates differences between layers. The slab's free faces can set its gap. The melt's height is fixed by an assumed volume for each oxide, which the added thickness mostly repeats.", "note": "This is one small glass. Its step scatters from glass to glass by 0.6 to 1.2 V, depending on the layer, so only the mean of many is a prediction. A state's shares are as our DFT code divides it among the atoms, and another division would give other shares.", "caution": "Some of these results are doubtful; see the notes after them.", "zero_of_the_shifts": "The blank only adds HfO₂ to HfO₂, which should shift nothing, yet its vacuum step lies 0.26 ± 0.05 V from that of the stack with no layer, for an unknown cause. So the zero of these shifts is unsure by about that much, and those from the blank were mostly more negative than the measured ones.", "threshold_shift_of_all_cells_V": {"mean": -0.287, "standard_error": 0.082, "cells": 128, "mean_from_the_stack_with_no_layer": -0.023}, "r2SCAN": {"vacuum_step_hafnia_less_silica_eV": 0.047, "slab_gap_eV": 4.46, "highest_filled_state_shares": {"Si": 0.01, "O": 0.95, "Hf": 0.01, "Dy": 0.03, "Al": 0.01}, "lowest_empty_state_shares": {"Si": 0.01, "O": 0.43, "Hf": 0.56, "Dy": 0.01, "Al": 0.0}, "threshold_shift_V": -0.444, "largest_force_left_eV_per_angstrom": 0.107, "dopants": {"Al": {"effective_coordination_number": 4.44, "oxygen_bond_angstrom": 1.806, "share_of_its_oxygens_on_Si": 0.11, "share_of_its_oxygens_on_Hf": 0.78}, "Dy": {"effective_coordination_number": 4.98, "oxygen_bond_angstrom": 2.255, "share_of_its_oxygens_on_Si": 0.56, "share_of_its_oxygens_on_Hf": 0.52}}, "Si_O_Si_bridges": 39, "oxygens_on_one_Si": 18, "O_O_bonds": 0}, "structure_from_the_learned_potentials": {"cell_angstrom": [10.5, 10.5, 30.0], "elements": "Si O O Si Si Si Si O O Si Si O Si O O O O O O Si O O Si O O O O Si O Si O Si O O O O O O Si O O O Si O Si O Si Si O Si O Si Si O O Si O O O O O O O Si O Si O O O O O O O O O O Hf O O O O O O Hf Hf O Hf Hf Hf Hf O Hf O O Hf Hf Hf O O O O O O Hf Hf O O O O O O O Hf O O Hf O O O O O Hf O Hf O O O O O O O Hf O Hf O Hf Hf O O O Hf O Hf Hf O O O Dy O O Dy O Dy O O Dy O Al O Al O Dy O Dy", "tags": "11100111110010101000110110011010100010101011100001110010100110110111010111121121121111111211121121112122112111212211122121112212122112112111221111111111111111111111", "positions_angstrom": [[0.437, 6.971, 16.38], [3.377, 2.698, 10.722], [0.48, 9.507, 11.94], [3.596, 3.694, 6.582], [5.059, 10.08, 8.402], [7.714, 4.464, 12.149], [3.709, 5.956, 11.004], [0.819, 3.79, 14.053], [10.264, 0.442, 16.784], [1.412, 10.386, 13.013], [6.963, 6.134, 8.17], [6.933, 4.547, 8.46], [9.554, 9.823, 11.084], [4.485, 0.013, 5.192], [6.483, 3.784, 12.938], [4.47, 0.942, 7.706], [10.384, 6.317, 13.338], [0.477, 1.61, 7.849], [4.698, 9.013, 7.255], [1.615, 8.083, 7.041], [6.065, 8.462, 16.586], [10.29, 5.841, 9.314], [4.222, 6.594, 6.535], [0.438, 4.435, 11.498], [7.955, 3.667, 10.742], [10.227, 4.294, 7.192], [6.672, 10.283, 8.569], [4.797, 8.7, 11.005], [3.888, 2.811, 13.534], [5.058, 1.201, 6.189], [8.98, 4.107, 13.119], [3.952, 9.093, 5.791], [9.949, 10.399, 9.657], [4.401, 7.62, 5.255], [2.312, 8.982, 5.832], [0.42, 6.954, 6.969], [4.716, 4.848, 10.371], [8.428, 6.353, 7.467], [4.394, 3.424, 9.681], [5.656, 6.439, 7.278], [8.925, 8.257, 11.166], [4.059, 3.789, 8.13], [3.66, 1.92, 12.152], [4.979, 1.048, 11.994], [7.205, 3.248, 9.355], [4.502, 2.638, 5.738], [7.608, 0.792, 7.67], [0.862, 3.185, 7.666], [8.03, 2.126, 8.541], [7.486, 7.458, 10.981], [0.252, 0.191, 14.116], [0.956, 4.987, 10.084], [9.959, 5.845, 7.708], [2.048, 3.235, 6.566], [6.375, 8.539, 11.478], [10.395, 0.1, 8.103], [7.078, 7.056, 9.49], [1.39, 3.783, 9.093], [3.802, 5.15, 5.934], [4.483, 9.774, 9.846], [2.239, 1.068, 12.339], [8.996, 0.065, 7.241], [6.743, 6.558, 18.912], [6.612, 7.402, 15.449], [0.916, 9.347, 7.842], [0.005, 4.755, 13.024], [5.783, 2.577, 9.712], [4.348, 7.301, 10.395], [6.688, 1.162, 6.354], [3.698, 5.811, 12.594], [2.917, 7.122, 7.45], [7.567, 6.097, 11.909], [1.679, 0.974, 20.577], [1.126, 3.916, 20.345], [8.863, 8.886, 18.03], [6.748, 0.298, 24.808], [7.59, 5.247, 17.727], [9.242, 5.342, 19.294], [8.678, 6.074, 23.168], [1.04, 7.562, 17.773], [1.995, 4.345, 17.919], [9.942, 4.034, 22.426], [3.966, 5.279, 20.006], [6.719, 10.378, 20.018], [1.855, 4.04, 15.882], [8.363, 3.393, 17.87], [3.314, 0.81, 19.317], [5.242, 6.945, 20.149], [0.276, 2.388, 21.452], [5.275, 5.874, 23.677], [9.09, 7.541, 20.991], [5.548, 2.334, 21.824], [3.898, 2.747, 20.31], [3.588, 9.466, 23.636], [9.721, 0.106, 18.755], [10.388, 5.954, 21.787], [7.614, 7.652, 22.462], [5.134, 10.181, 18.604], [6.875, 5.874, 15.904], [3.704, 2.06, 17.817], [6.66, 4.876, 24.652], [3.915, 4.036, 15.982], [0.38, 7.575, 22.932], [5.508, 9.917, 23.617], [2.162, 8.101, 19.406], [6.392, 8.508, 20.849], [7.422, 2.741, 22.718], [6.108, 6.189, 21.862], [6.373, 1.951, 19.948], [3.33, 7.804, 21.102], [2.0, 2.537, 22.552], [0.876, 6.714, 20.082], [2.752, 0.609, 22.38], [6.073, 7.945, 23.788], [0.327, 8.344, 15.504], [9.704, 7.363, 18.981], [4.082, 0.066, 20.966], [6.393, 0.33, 22.0], [4.634, 4.161, 22.654], [2.24, 9.963, 18.212], [3.521, 6.606, 24.18], [2.898, 4.185, 21.516], [3.956, 9.011, 12.305], [1.525, 10.167, 16.05], [8.556, 9.332, 23.079], [9.9, 0.866, 22.523], [2.03, 1.566, 15.663], [8.912, 2.461, 24.757], [0.367, 9.165, 19.854], [1.848, 5.7, 22.145], [4.468, 1.352, 23.204], [10.434, 3.821, 18.589], [9.527, 6.339, 16.967], [8.19, 0.99, 23.638], [5.95, 4.03, 18.108], [10.151, 9.368, 21.852], [8.314, 4.117, 23.853], [10.026, 2.081, 19.516], [3.986, 7.662, 18.508], [8.675, 10.249, 20.499], [2.471, 7.733, 22.935], [1.466, 9.664, 22.684], [3.954, 3.944, 18.418], [4.359, 9.036, 14.206], [8.56, 0.217, 11.93], [5.604, 0.036, 14.468], [6.188, 1.704, 16.663], [4.864, 4.837, 14.029], [3.637, 9.561, 16.125], [1.465, 5.957, 15.69], [10.022, 2.044, 15.022], [8.118, 1.222, 14.68], [6.887, 1.261, 12.879], [2.324, 9.523, 14.068], [5.298, 7.241, 14.449], [4.309, 1.71, 15.665], [0.097, 3.385, 16.625], [4.609, 8.947, 17.492], [7.796, 0.707, 18.294], [6.908, 2.359, 18.173], [7.82, 8.243, 14.769], [7.424, 10.398, 16.228], [2.233, 5.911, 10.35], [9.69, 8.254, 13.652]]}, "structure_after_r2SCAN": {"cell_angstrom": [10.5, 10.5, 30.0], "elements": "Si O O Si Si Si Si O O Si Si O Si O O O O O O Si O O Si O O O O Si O Si O Si O O O O O O Si O O O Si O Si O Si Si O Si O Si Si O O Si O O O O O O O Si O Si O O O O O O O O O O Hf O O O O O O Hf Hf O Hf Hf Hf Hf O Hf O O Hf Hf Hf O O O O O O Hf Hf O O O O O O O Hf O O Hf O O O O O Hf O Hf O O O O O O O Hf O Hf O Hf Hf O O O Hf O Hf Hf O O O Dy O O Dy O Dy O O Dy O Al O Al O Dy O Dy", "tags": "11100111110010101000110110011010100010101011100001110010100110110111010111121121121111111211121121112122112111212211122121112212122112112111221111111111111111111111", "positions_angstrom": [[0.161, 7.169, 16.38], [3.328, 2.786, 10.725], [0.335, 9.602, 11.951], [3.596, 3.694, 6.582], [5.059, 10.08, 8.402], [7.613, 4.517, 12.136], [3.679, 5.974, 10.997], [0.689, 3.963, 14.075], [10.01, 0.625, 16.767], [1.239, 10.518, 13.012], [6.963, 6.134, 8.17], [6.933, 4.547, 8.46], [9.435, 9.886, 11.06], [4.485, 0.013, 5.192], [6.378, 3.842, 12.919], [4.47, 0.942, 7.706], [10.216, 6.454, 13.284], [0.477, 1.61, 7.849], [4.698, 9.013, 7.255], [1.615, 8.083, 7.041], [5.824, 8.634, 16.564], [10.278, 5.84, 9.306], [4.222, 6.594, 6.535], [0.378, 4.502, 11.508], [7.903, 3.69, 10.754], [10.227, 4.294, 7.192], [6.672, 10.283, 8.569], [4.698, 8.745, 11.032], [3.814, 2.863, 13.528], [5.058, 1.201, 6.189], [8.88, 4.195, 13.113], [3.952, 9.093, 5.791], [9.911, 10.436, 9.645], [4.401, 7.62, 5.255], [2.312, 8.982, 5.832], [0.42, 6.954, 6.969], [4.717, 4.897, 10.347], [8.428, 6.353, 7.467], [4.382, 3.461, 9.69], [5.656, 6.439, 7.278], [8.818, 8.317, 11.128], [4.059, 3.789, 8.13], [3.549, 1.98, 12.152], [4.828, 1.057, 11.977], [7.189, 3.248, 9.358], [4.502, 2.638, 5.738], [7.608, 0.792, 7.67], [0.862, 3.185, 7.666], [8.03, 2.126, 8.541], [7.388, 7.504, 10.963], [0.059, 0.348, 14.079], [0.935, 4.989, 10.085], [9.959, 5.845, 7.708], [2.048, 3.235, 6.566], [6.278, 8.57, 11.484], [10.395, 0.1, 8.103], [7.027, 7.094, 9.463], [1.39, 3.783, 9.093], [3.802, 5.15, 5.934], [4.448, 9.795, 9.832], [2.095, 1.178, 12.326], [8.996, 0.065, 7.241], [6.421, 6.762, 18.902], [6.377, 7.568, 15.429], [0.916, 9.347, 7.842], [-0.115, 4.89, 13.008], [5.761, 2.589, 9.723], [4.277, 7.342, 10.408], [6.688, 1.162, 6.354], [3.642, 5.811, 12.579], [2.917, 7.122, 7.45], [7.461, 6.142, 11.883], [1.394, 1.211, 20.555], [0.805, 4.161, 20.354], [8.555, 9.124, 18.019], [6.443, 0.528, 24.797], [7.309, 5.451, 17.743], [8.94, 5.571, 19.279], [8.373, 6.304, 23.157], [0.749, 7.799, 17.757], [1.756, 4.569, 17.95], [9.637, 4.264, 22.415], [3.686, 5.495, 20.017], [6.446, 10.608, 20.014], [1.624, 4.248, 15.926], [8.093, 3.611, 17.873], [3.033, 1.024, 19.31], [4.939, 7.179, 20.15], [-0.027, 2.621, 21.451], [4.971, 6.104, 23.666], [8.782, 7.766, 20.977], [5.249, 2.563, 21.817], [3.584, 2.966, 20.3], [3.284, 9.696, 23.625], [9.455, 0.341, 18.745], [10.086, 6.182, 21.778], [7.31, 7.882, 22.45], [4.867, 10.382, 18.598], [6.621, 6.035, 15.893], [3.438, 2.262, 17.808], [6.356, 5.106, 24.64], [3.671, 4.182, 15.936], [0.076, 7.805, 22.92], [5.203, 10.147, 23.606], [1.863, 8.315, 19.394], [6.095, 8.741, 20.833], [7.117, 2.971, 22.707], [5.795, 6.421, 21.848], [6.072, 2.181, 19.932], [3.031, 8.031, 21.091], [1.695, 2.768, 22.541], [0.572, 6.938, 20.061], [2.448, 0.839, 22.369], [5.769, 8.175, 23.777], [0.072, 8.522, 15.474], [9.397, 7.603, 18.974], [3.798, 0.296, 20.966], [6.089, 0.56, 21.989], [4.329, 4.391, 22.643], [1.943, 10.183, 18.196], [3.217, 6.836, 24.168], [2.596, 4.421, 21.516], [3.813, 9.068, 12.3], [1.287, 10.333, 16.072], [8.252, 9.562, 23.068], [9.596, 1.096, 22.512], [1.777, 1.708, 15.652], [8.608, 2.692, 24.746], [0.07, 9.38, 19.841], [1.544, 5.93, 22.134], [4.164, 1.582, 23.193], [10.158, 4.045, 18.589], [9.25, 6.545, 16.953], [7.885, 1.22, 23.627], [5.676, 4.224, 18.095], [9.85, 9.596, 21.849], [8.01, 4.347, 23.842], [9.738, 2.3, 19.508], [3.694, 7.887, 18.489], [8.393, 10.473, 20.492], [2.167, 7.963, 22.924], [1.162, 9.894, 22.673], [3.698, 4.133, 18.453], [4.166, 9.204, 14.21], [8.409, 0.277, 11.878], [5.429, 0.182, 14.467], [5.963, 1.905, 16.634], [4.774, 4.915, 14.074], [3.428, 9.798, 16.127], [1.205, 6.154, 15.724], [9.842, 2.209, 15.001], [7.941, 1.344, 14.657], [6.74, 1.355, 12.863], [2.14, 9.661, 14.07], [5.073, 7.397, 14.43], [4.063, 1.846, 15.666], [-0.121, 3.535, 16.646], [4.381, 9.143, 17.483], [7.534, 0.939, 18.296], [6.638, 2.568, 18.159], [7.605, 8.375, 14.749], [7.201, 10.584, 16.235], [2.215, 5.906, 10.323], [9.478, 8.394, 13.63]]}, "notes_on_the_results": {"known_limit": "Where our DFT code holds a lanthanide's 4f shell in the core, it uses pslibrary's PAW files with an added f projector. That projector was set by agreement with VASP, so a repeat in VASP isn't wholly independent. "}, "run_times": ["melt and quench of 2 cells with the learned potential PET-MAD, 64 runs (164 atoms): 2,226 to 5,604 s each on 4 vCPUs (AMD EPYC, Intel Xeon).", "r²SCAN relaxation in our DFT code, 128 runs (164 atoms): 126 to 999 s each on 16 vCPUs (AMD EPYC, Intel Xeon).", "HSE06 single point in our DFT code, 4 runs (164 atoms): 630 to 1,630 s each on 16 vCPUs (AMD EPYC, Intel Xeon)."]}